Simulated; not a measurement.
{"formula": "CdCl2", "space_group": "R-3m", "property": "the formation energy and the cohesive energy", "method": {"name": "the RPA on formation and cohesion, starting from the crystal as relaxed in r²SCAN+rVV10", "program": "VASP 6.6.1", "as_run": ["VASP calculated the energy by the RPA, with exact exchange, on r²SCAN's orbitals, for the structure that r²SCAN+rVV10 relaxed, and moved no atom."], "by_quantity": ["formation energy, cohesive energy: RPA"], "in_general": "Exact exchange plus correlation in the random-phase approximation (RPA), on r²SCAN's orbitals, for the relaxed crystal, its elements and most free atoms, without vibrations. It takes metals and magnets. In our tests it missed 41 measured formation enthalpies by 0.05 eV per atom on average, and r²SCAN by 0.07. Twelve light insulators' cohesive energies were 0.1 to 0.4 eV per atom below the measurements in Goldzak et al. (2022). VASP gives the exchange and correlation energies. In a second check, our DFT code repeats them for the crystal and most elements, but no free atom. Our own scripts combine and extrapolate runs with several cutoffs, k-meshes, boxes and frozen cores.", "caveats": ["The error is judged from the changes with the k-mesh and from tests against a second program. The cohesive energy's error also has an allowance for the free atoms, which is largest, and partly a guess, for an open d shell. Both errors leave out the RPA's own error.", "The RPA's orbitals, r²SCAN's and not PBEsol's, were chosen here partly because they matched measured energies and volumes slightly better, in tests that may have included this crystal."]}, "notes": ["VASP calculated the energy by the RPA, with exact exchange, on r²SCAN's orbitals, for the structure that r²SCAN+rVV10 relaxed, and moved no atom.", "The error is judged from the changes with the k-mesh and from tests against a second program. The cohesive energy's error also has an allowance for the free atoms, which is largest, and partly a guess, for an open d shell. Both errors leave out the RPA's own error. Between two forms of one formula the elements cancel, which usually leaves an error of 0.01 to 0.025 eV per atom. The calculations went as far as 64 k-points for CdCl₂."], "values": {"formation_energy_by_the_RPA_in_eV_per_atom": -1.31, "cohesive_energy_by_the_RPA_in_eV_per_atom": 2.43}, "structure": {"cell": {"a": 3.833, "c": 17.451}, "sites": [["Cd", "3a", 0, 0, 0], ["Cl", "6c", 0, 0, 0.2511]], "relaxed_in": "r²SCAN+rVV10", "starting_structure": "a measured one from the Crystallography Open Database"}, "notes_on_the_results": {"notes": ["Formation energy by the RPA: −1.31 ± 0.03 eV per atom, from hcp Cd (space group P6_3/mmc) and Cl₂ molecules, whose energies were found beforehand. Solid Cd is as r²SCAN+rVV10 relaxed it.", "r²SCAN+rVV10 itself gives a formation energy of −1.429 eV per atom.", "Cohesive energy by the RPA: 2.43 ± 0.06 eV per atom, from free atoms, without zero-point motion. For comparison, it gives 1.01 for hcp Cd and 1.16 for Cl₂ molecules, in eV per atom.", "r²SCAN+rVV10 itself gives a cohesive energy of 2.75 eV per atom. On the same structure as the RPA, exact exchange alone gives 1.7 eV per atom."], "on_the_method": {"uncertainty_of_the_calculation": {"formation energy": "0.03 eV per atom", "cohesive energy": "0.06 eV per atom"}}}, "run_times": {"this_calculation": ["Choice of k-meshes: 1 s on 4 vCPUs (Intel Xeon).", "VASP, r²SCAN ground state, 4 runs (3 atoms): from 14 s (32 k-points) to 41 s (864 k-points) on 16 vCPUs (AMD EPYC), summing to 89 s.", "VASP, RPA@r²SCAN total energy with its ground state (3 atoms, 3×3×3 k-mesh, 460 eV cutoff, all bands, 307 eV response cutoff): 7.7 min on 32 vCPUs (AMD EPYC).", "VASP, RPA@r²SCAN total energy at reduced cutoffs with its ground state, 3 runs (3 atoms, 380 eV cutoff, bands to 220 eV, 150 eV response cutoff): from 80 s (3×3×3 k-mesh) to 3.9 min (4×4×4 k-mesh) on 16 vCPUs, summing to 7.0 min.", "Together these used 6.4 vCPU-hours."]}}